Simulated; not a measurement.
{"fragment": "CH3CH2CH3", "formula": "C3H8", "face": "Ru(0001)", "about": "Part of a network of reactions for the thermal atomic layer deposition of Ru on itself. The slab was cut from the crystal at rev-vdW-DF2's lattice (a = 2.711, c = 4.276 Å), and is 6.4 Å thick, with its lowest 50% of atoms held. In rev-vdW-DF2's tests of this slab with Cl, CO and an adatom, a finer k-mesh than the energies' moved an energy of adsorption by up to 0.01 eV (0.5%), a wider cell (where the site was the same) by 0.01 eV (0.6%), and more held layers by 0.07 eV (3.3%), where the percentages are of those energies' mean size.", "method": "Plane-wave PAW DFT. rev-vdW-DF2 made the structures and vibrations, from starts that learned potentials proposed, and r²SCAN+rVV10, optB88-vdW and RPBE are single points on those structures. optB88-vdW is close kin to rev-vdW-DF2, so their agreement shows little, and RPBE has no dispersion, so it binds large fragments too weakly. A star marks what is adsorbed. Each fragment is alone in its cell on a clean face, where a film that grows is crowded and rough. Energies are electronic, with no zero-point energy unless they say so. The slab is Ru64, with its lowest 32 atoms held, in a cell of 1.02 nm² by 25 Å, with a dipole correction. Its k-mesh is 2×2 shifted for structures and 3×3 shifted for energies, which are extrapolated from a Gaussian smearing of 0.2 eV. Each energy had a search for lower electronic states. rev-vdW-DF2's also tested for a magnet, and the other methods have spin only where it found one. Free molecules and solids were relaxed in rev-vdW-DF2 too, in cells and meshes of their own, and each method has one cutoff for them and the slab. Atoms count as bonded within 1.22 times the sum of their covalent radii plus 0.1 Å, and hollows of different stacking aren't told apart. Wavenumbers are with the slab held still, so by the reduced mass the stretch of a bond to one of its atoms is too low, by up to about half where that atom is much the lighter.", "search": "The learned potential PET-MAD relaxed 48 starts, which were made by docking it at random sites. It then tried 32 changes to the lowest. Another learned potential relaxed 96 more starts. DFT relaxed 5 of the proposed structures.", "known_errors": ["Against 9 binding energies of H, O and small molecules on Ru, Rh and Ir, derived from measurements, the mean absolute error was 0.33 eV (29% of the mean size) in rev-vdW-DF2, 0.49 (43%) in r²SCAN+rVV10, 0.33 (29%) in optB88-vdW and 0.29 (25%) in RPBE. In rev-vdW-DF2, all of them were too strong. RPBE's error is mostly that of NH₃ and two alkanes, which it binds too weakly or not at all. In rev-vdW-DF2, 7 differences between them of over 0.2 eV (0.61 on average) were 25% off, and 100% had the right sign. So rev-vdW-DF2 missed our pass mark (0.2 eV and 25%, with differences under 50% off and 85% right in sign). Trends between faces are barely tested. No measured case had a halogen, a precursor or a large ligand, or was on Mo or a compound.", "A random 75 early fragments were searched again, about three times as hard and from another seed. In rev-vdW-DF2 that found a state over 0.1 eV lower (3% of a mean formation energy) in 6 of them, by at most 0.8 eV. The larger ones among them had had about 50 to 65 starts on PET-MAD, where later ones have 112."], "adsorption_energy_eV": {"reaction": "CH3CH2CH3(g) → CH3CH2CH3*", "rev-vdW-DF2": -0.4, "r²SCAN+rVV10": -0.53, "optB88-vdW": -0.47, "RPBE": 0.28, "range": "0.81 eV, 193% of their mean size (0.13 eV without RPBE)", "signs": "differ, but only by RPBE's"}, "formation_energy_eV": {"reaction": "3 CH4(g) → CH3CH2CH3* + 2 H2(g)", "rev-vdW-DF2": 0.93, "r²SCAN+rVV10": 0.98, "optB88-vdW": 0.86, "RPBE": 1.88, "range": "1.02 eV, 88% of their mean size (0.12 eV without RPBE)", "signs": "agree"}, "desorption": {"about": "Whole, by detailed balance with an ideal gas, assuming that every collision sticks with no barrier, on 15 sites a nm². It may react sooner. The adsorbate's atoms vibrate harmonically on a rigid slab, with imaginary modes and those under 50 cm⁻¹ raised to that, which understates the entropy of what is loosely bound.", "°C": [200, 300, 400], "rev-vdW-DF2_zero_point_change_on_adsorbing_eV": -0.03, "free_energy_of_adsorption_at_10_Pa_eV": {"rev-vdW-DF2": [0.65, 0.87, 1.08], "r²SCAN+rVV10": [0.53, 0.74, 0.96], "optB88-vdW": [0.59, 0.8, 1.02]}, "log10_rate_constant_per_s": {"rev-vdW-DF2": [11.1, 11.7, 12.1], "r²SCAN+rVV10": [9.7, 10.6, 11.2], "optB88-vdW": [10.3, 11.1, 11.6], "range": [1.4, 1.1, 0.9]}, "unbound_at_this_structure_or_too_weakly_bound_for_a_rate_in": ["RPBE"]}, "in_rev-vdW-DF2": {"bonded": "no bond to the slab", "bonds_to_the_slab_Å": "none, and the nearest contact is 2.13 Å", "own_bonds_Å": {"C1–C5": 1.52, "C5–C8": 1.52}, "bader_charge_e": -0.01, "bader_charges_e": {"C1": 0.02, "C5": 0.06, "C8": 0.02}, "work_function_eV": {"clean": 5.3, "with_it": 4.79}, "largest_move_of_a_slab_atom_Å": 0.02, "wavenumbers_cm-1": "16i 29 45 74 90 162 235 292 365 679 852 863 897 1036 1124 1143 1187 1302 1345 1353 1362 1409 1426 1430 1439 2567 2880 2883 2945 2961 2970 2996 2997", "structure_Å": "C1 0.00 0.00 3.45; H2 -0.96 0.49 3.23; H3 0.27 0.22 4.50; H4 0.77 0.47 2.81; C5 -0.06 -1.50 3.21; H6 -0.39 -1.69 2.14; H7 -0.86 -1.96 3.80; C8 1.27 -2.21 3.45; H9 2.06 -1.78 2.81; H10 1.20 -3.28 3.23; H11 1.59 -2.09 4.49"}, "run_times": ["a search for a fragment's poses with the learned potential PET-MAD (75 atoms): 158 s on 16 vCPUs (AMD EPYC).", "relaxations with a learned potential, and not DFT (75 atoms): 17 s on one shared H100.", "rev-vdW-DF2 relaxation of a slab, 6 runs (64 to 75 atoms): 29 to 391 s each on 16 vCPUs (AMD EPYC, Intel Xeon).", "rev-vdW-DF2 single point on a slab, with a search for lower electronic states, 3 runs (64 to 75 atoms): 18 to 328 s each on 16 vCPUs (AMD EPYC).", "r²SCAN+rVV10 single point on a slab, with a search for lower electronic states, 2 runs (64 to 75 atoms): 115 to 135 s each on 16 vCPUs (AMD EPYC).", "optB88-vdW single point on a slab, with a search for lower electronic states, 2 runs (64 to 75 atoms): 35 to 43 s each on 16 vCPUs (AMD EPYC).", "RPBE single point on a slab, with a search for lower electronic states, 2 runs (64 to 75 atoms): 31 to 43 s each on 16 vCPUs (AMD EPYC).", "rev-vdW-DF2 force constants of an adsorbate by finite differences in the DFT code, 2 runs (75 atoms): 521 to 548 s each on 16 vCPUs (AMD EPYC)."]}